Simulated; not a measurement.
{"formula": "Y6IrTe2", "space_group": "P-62m", "property": "relaxed structure and formation energy", "method": {"name": "r²SCAN+rVV10", "program": "dft", "known_error": "On compounds with a large volume per atom in our tests, it missed measured formation enthalpies by 0.06 eV per atom and volumes by 1.7% on average. Its competing phases and elements may have used one too. Put on one zero, their energies agreed within 0.13 meV per atom in nine of ten, but about one magnetic run in fifty ended in another state."}, "notes": ["A learned potential took the relaxation's first steps, and DFT finished it. No distortion of lower symmetry was looked for, except any that an order of spins or orbitals brings, so the crystal may be unstable against one.", "The values with spin–orbit coupling rest on a further run, with no atom moved and the spins started along c. All the others leave it out.", "The hull is built from a list of measured and predicted phases of these elements, in the same method. Most of those were relaxed by a learned potential and then loosely by DFT, which in a few left the potential's cell as it was.", "In our tests the cohesive energies of 22 transition metals missed by 0.4 eV per atom on average, and a compound carries its elements' errors in proportion.", "The states at the Fermi level are averaged over about 0.1 eV.", "A label such as Y1 counts that element's sites, in the structure's order.", "The formation energy is relative to hcp Y (ferromagnetic in r²SCAN+rVV10, unlike the real metal; the moments lower that metal by about 40 meV per Y atom), fcc Ir and trigonal Te."], "caution": "Some of these results are doubtful; see the notes after them.", "structure": {"cell": {"a": 8.301, "c": 4.023}, "sites": [["Y", "3f", 0.3958, 0, 0], ["Y", "3g", 0.7594, 0, 0.5], ["Ir", "1a", 0, 0, 0], ["Te", "2d", "1/3", "2/3", 0.5]], "relaxed_in": "r²SCAN+rVV10", "before_relaxation": {"source": "a calculated one from the Alexandria database", "space_group": "P-62m", "cell": {"a": 8.374, "c": 4.008}, "sites": [["Y", "3f", 0.3966, 0, 0], ["Y", "3g", 0.7578, 0, 0.5], ["Ir", "1a", 0, 0, 0], ["Te", "2d", "1/3", "2/3", 0.5]]}}, "values": {"formation_energy_eV_per_atom": -0.957, "energy_above_hull_meV_per_atom": 22, "cohesive_energy_eV_per_atom": 5.25, "band_gap_eV": 0.0, "states_at_fermi_level_per_eV_per_atom": 0.81, "unenhanced_sommerfeld_coefficient_mJ_per_K2_per_mol_of_atoms": 1.91, "density_g_per_cm3": 6.78, "volume_Å3_per_atom": 26.68, "magnetic_order": "ferromagnetic", "kind_of_order_is_decided_in_this_method": false, "formation_energy_with_spin_orbit_eV_per_atom": -0.951, "band_gap_with_spin_orbit_eV": 0.0, "states_at_fermi_level_with_spin_orbit_per_eV_per_atom": 0.89, "dimensions_of_bonding": 3, "is_polar": false, "nearest_neighbours_Å": {"Y–Ir": 2.83, "Y–Te": 3.22}, "neighbours": {"Y1": "4 Te at 3.25 Å, 1 Ir at 3.29 Å and 6 Y (4 at 3.50 and 2 at 3.63 Å)", "Y2": "2 Ir at 2.83 Å (90° apart), 2 Te at 3.22 Å and 8 Y (2 at 3.46, 4 at 3.50 and 2 at 3.63 Å)", "Ir": "9 Y (6 at 2.83 and 3 at 3.29 Å)", "Te": "9 Y (3 at 3.22 and 6 at 3.25 Å)"}, "lowest_mixture_of_other_formulas": [{"formula": "Y7Ir2Te2", "space_group": "Imm2", "share_of_atoms": 0.611, "formation_energy_eV_per_atom": -1.015, "structure_is_by_analogy": true}, {"formula": "Y8Te3", "space_group": "C2/m", "share_of_atoms": 0.349, "formation_energy_eV_per_atom": -0.882, "structure_is_from": "the Materials Project"}, {"formula": "Y3Te2", "space_group": "Pnma", "share_of_atoms": 0.04, "formation_energy_eV_per_atom": -1.281, "structure_is_from": "Alexandria"}], "energy_above_that_mixture_meV_per_atom": 22}, "notes_on_the_results": {"notes": ["Through its 4 Te, Y1 shares edges with 8 Y, and corners with 16 Y (Y–Te–Y 66 to 142°). Through its 2 Te, Y2 shares edges with 2 Y, and corners with 12 Y (Y–Te–Y 66 to 142°). That count leaves out Ir.", "Another structure of this formula, one built by analogy with a form of Y₆RhTe₂, in space group Pnma, lies 19 meV per atom below the crystal. That structure has a formation energy of −0.977 eV per atom and 27.8 Å³ per atom, and is listed with 36 atoms in its primitive cell. On its own mesh of k-points, that structure's gap is zero in r²SCAN+rVV10 (a full calculation may find another magnetic order, and a gap that differs by about 1 eV).", "The relaxed crystal is itself among the listed phases, one from Alexandria.", "The magnetic order is undecided, since the lowest states are too close to rank with confidence. DFT often gives a metal weak moments that the real one lacks, so this one's may not be real."]}, "run_times": {"relaxation_and_ground_state": ["The learned potential PET-MAD, first guess at the structure, which DFT may not use (9 atoms): 11 s on 4 vCPUs (Intel Xeon).", "r²SCAN+rVV10 single point, 7 runs (9 atoms): from 14 s (225 k-points, light settings) to 36 s (250 k-points, spin-polarised, light settings) on 4 vCPUs (AMD EPYC), summing to 3.2 min.", "r²SCAN+rVV10 single point, 8 runs (spin-polarised): from 15 s (9 atoms, 360 k-points, light settings) to 81 s (18 atoms, 162 k-points, light settings) on 16 vCPUs (AMD EPYC), summing to 5.7 min.", "r²SCAN+rVV10 relaxation, 3 runs (9 atoms): from 10 s (225 k-points, 4 steps) to 36 s (225 k-points, spin-polarised, 5 steps) on 16 vCPUs (AMD EPYC), summing to 66 s.", "r²SCAN+rVV10 single point with band energies (9 atoms, 432 k-points, bands at 98 k-points, spin-polarised): 46 s on 16 vCPUs (AMD EPYC).", "r²SCAN+rVV10 single point with density of states (9 atoms, 112 k-points, 896-point k-mesh for the density of states, spin-polarised): 26 s on 16 vCPUs (AMD EPYC).", "r²SCAN+rVV10+SOC single point with density of states (9 atoms, 112 k-points, 896-point k-mesh for the density of states): 86 s on 16 vCPUs (AMD EPYC).", "Together these used 2.7 vCPU-hours."]}}